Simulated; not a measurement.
{"formula": "LiCoO2", "space_group": "R-3m", "property": "each d shell's own U and V, and the gap and moments with them", "method": {"name": "linear response for U and V, starting from the crystal as relaxed in r²SCAN+U (U = 2.3 eV on Co)", "program": "dft", "settings": {"element": "Co"}, "run_in": "PBEsol+U+V", "as_run": ["The DFT code calculated U and V by linear response in PBEsol, without spin and with no atom moved, and repeated that until they were self-consistent."], "by_quantity": ["band gap: PBEsol with its own U and V"], "in_general": "U, the repulsion within a d shell, and V, that with the ligands' p shells, come from their occupations' response to shifted levels, self-consistently in PBEsol, on the ground state's structure and magnetic order. A U belongs to its functional and orbitals, here the 2+ ions'. Gaps missed measured ones by 0.7 eV on average. A 3d oxide's valence top can be falsely O p, as in LiCoO₂. The DFT code calculates the states, their responses and each U and V. Our own scripts take means, gaps and orbitals' shares from its outputs, and the middle of any V that it gives only as a range.", "caveats": ["U and V are calculated, but the orbitals on which they act were chosen here partly for giving gaps nearer to some measured ones, perhaps including this crystal's."]}, "notes": ["The DFT code calculated U and V by linear response in PBEsol, without spin and with no atom moved, and repeated that until they were self-consistent."], "structure": {"cell": {"a": 2.807, "c": 14.002}, "sites": [["Li", "3a", 0, 0, 0], ["Co", "3b", 0, 0, 0.5], ["O", "6c", 0, 0, 0.2398]], "relaxed_in": "r²SCAN+U (U = 2.3 eV on Co)", "starting_structure": "a measured one from the Crystallography Open Database"}, "values": {"mean_U_by_linear_response_in_eV": 8.33, "mean_V_to_the_ligands_by_linear_response_in_eV": 1.06, "band_gap_by_PBEsol+U+V_in_eV": 4.01, "largest_moment_of_an_atom_by_PBEsol+U+V_in_μB": 0, "d_share_of_the_valence-band_top_by_PBEsol+U+V_in_%": 11}, "notes_on_the_results": {"notes": ["U: Co 8.33 eV. V: Co–O 1.06 eV at 1.92 Å.", "Raising the d levels of one Co atom drives electrons out of its shell at 0.229 per eV with the potential held, and at 0.0822 once the other electrons have responded. U is roughly the difference of those two rates' reciprocals.", "Occupations of the natural d orbitals, out of 1: Co, 7.26 electrons, 0.99 × 3, 0.32 × 2 of each spin.", "Band gap: U and V give 4.01 eV, the same U alone gives 3.56 eV, and plain PBEsol gives 0.97 eV.", "Within 0.3 eV of the k-mesh's band edges, the valence band is 88% O p and 11% Co d, and the conduction band 69% Co d and 23% O p. Here d is counted on the 2+ ions' orbitals. So large a U sinks the filled d levels too far: the top came out mostly O p even in oxides whose real top is a 3d shell's, such as LiCoO₂, so this can't show whether the real top is d or p."]}, "run_times": {"this_calculation": ["PBEsol+U+V self-consistent Hubbard parameters by DFPT with ground states and bands (4 atoms, 49 k-points, 49-point q-mesh): 40 s on 4 vCPUs (Intel Xeon)."]}}